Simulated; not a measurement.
{"formula": "LaBi3Mn4O12", "space_group": "Pm", "property": "surface energy and work function", "of": {"face": "(0 0 1)", "terminations": ["2 O, with Bi at 0.87 Å, O at 1.02 Å, 2 Mn at 1.14 Å, O at 1.22 Å, Bi at 1.43 Å, 2 O at 2.26 Å, 2 O at 2.80 Å and LaO at 3.75 Å beneath it as cut", "2 O, with Bi at 0.86 Å, O at 1.05 Å, 2 Mn at 1.16 Å and LaO at 1.36 Å beneath it as cut"]}, "method": {"name": "r²SCAN on a slab", "program": "dft", "known_error": "In our r²SCAN tests on four faces of Fe and Ni, work functions were 0.25 to 1.0 eV too low, and Fe's mean surface energy matched measurement; other magnets' are untested."}, "notes": ["The slab was started in the crystal's magnetic order, and no other was tried at the face.", "The surface stress is rough: in our test on one face of a metal, it went from 0.8 to 1.9 N/m with the mesh and the thickness.", "The moments are sizes, for each element's outermost atoms, however deep those lie. Each is within a sphere whose radius is about 0.4 of its atom's shortest bond, so a change in that bond at the face changes the value by that alone.", "The cut breaks 14.1 Bi–O (2.45 to 2.69 Å), 9.4 Mn–O (2.00 to 2.06 Å) and 2.4 La–O (3.17 Å) bonds per nm², for the two new faces together.", "The slab's two sides differ, so its energy and stress are their means, and any pair of numbers is in the order of the terminations.", "The slab's atoms weren't shaken in DFT, so any distortion that orders the orbitals at the face may have been missed. In our tests with a U on six faces whose ions have a choice of orbitals, shaking lowered two surface energies, by 12 and 23%.", "The slab is bare and stoichiometric. A learned potential (PET-OMat) chose its cut and starting positions, from which r²SCAN relaxed it, with its middle held. A reconstruction may have been missed, and no other thickness was tried.", "The values leave out spin–orbit coupling.", "The remaining notes are on the crystal's structure and ground state.", "Without a U, r²SCAN can turn an insulating oxide or halide with moments into a metal.", "r²SCAN can give a metal moments that are too large, or that the real one lacks, and can choose the wrong order."], "caution": "Some of these results are doubtful; see the notes after them.", "structure": {"cell": {"a": 5.45, "b": 7.797, "c": 5.616, "beta": 90.69}, "sites": [["La", "1a", -0.0061, 0, -0.0259], ["Bi", "1a", 0.4778, 0, 0.4797], ["Bi", "1b", 0.4912, 0.5, 0.381], ["Bi", "1b", 0.9767, 0.5, 0.879], ["Mn", "2c", 0.4839, 0.2509, 0.9324], ["Mn", "2c", 0.9851, 0.2511, 0.4324], ["O", "1a", 0.552, 0, 0.9124], ["O", "1a", 0.8968, 0, 0.417], ["O", "1b", 0.0718, 0.5, 0.4538], ["O", "1b", 0.3978, 0.5, 0.9619], ["O", "2c", 0.1892, 0.2149, 0.7261], ["O", "2c", 0.2758, 0.2056, 0.2326], ["O", "2c", 0.695, 0.2923, 0.6352], ["O", "2c", 0.7821, 0.2911, 0.1364]], "relaxed_in": "r²SCAN", "starting_structure": "a calculated one from the Alexandria database", "slab": {"atoms": 40, "thickness_A": 11.2, "surface_cell": {"a": 5.45, "b": 7.8, "gamma": 90.0}}}, "values": {"mean_surface_energy_J_per_m2": 0.79, "work_function_eV": [4.62, 4.32], "mean_tensile_surface_stress_averaged_over_directions_N_per_m": 2.8, "outer_atoms_move_out_from_slab_middle_A": [{"O": -0.23}, {"O": -0.22}], "moment_within_spheres_of_topmost_atoms_μB": [{"Mn": 3.17}, {"Mn": 3.22}], "their_moment_within_spheres_in_the_crystal_μB": [{"Mn": 3.35}, {"Mn": 3.47}]}, "ground_state": {"method": "r²SCAN", "program": "dft", "energy_above_hull_meV_per_atom": 40, "magnetic_order": "ferromagnetic", "kind_of_order_is_decided_in_this_method": false}, "notes_on_the_results": {"notes": ["In r²SCAN+U (U = 1.7 eV on Mn) the crystal has a gap of 0.29 eV. Here it's relaxed and cut without the U, which our slabs keep only for closed shells, or for magnets with a clear gap. The slab's d or f electrons may still have settled in other orbitals than the crystal's, which isn't checked directly.", "The remaining notes are on the crystal's structure and ground state.", "A state with opposed spins, which keeps the starting structure's unequal bonds, lies a little higher, and the real crystal may be in it. The gap depends on the magnetic order: on the k-points of the final runs in r²SCAN, an order with opposed spins at +16.5 meV per Mn has a gap of about 0.9 eV, where the given order has none."]}, "run_times": {"this_property": ["The learned potential PET-OMat, first guess at the structure, which DFT may not use (20 atoms): 11 s on 4 vCPUs (AMD EPYC).", "The learned potential PET-OMat, screening and relaxations of candidate slabs, 3 runs (at most 96 atoms): from 1.8 min (1 face) to 6.5 min (13 faces) on 16 vCPUs (AMD EPYC), summing to 12 min.", "r²SCAN relaxation in a fixed cell, 4 runs (40 atoms, spin-polarised, cell with vacuum): from 98 s (35 k-points, 8 steps) to 7.4 min (49 k-points, 10 steps) on 16 vCPUs, summing to 18 min.", "r²SCAN single point, 7 runs (spin-polarised): from 72 s (20 atoms, 840 k-points) to 3.2 min (40 atoms, 100 k-points, cell with vacuum) on 16 vCPUs (AMD EPYC), summing to 13 min.", "Together these used 11 vCPU-hours.", "These runs were for 4 cuts of its faces together."]}}